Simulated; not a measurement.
{"fragment": "NiCl", "formula": "NiCl", "covered_by": "N(CH3)2*, 4 in the cell, or 3.5 a nm²", "face": "NiSi(111)", "about": "Part of a network of reactions for the thermal atomic layer deposition of NiSi on itself. The slab was cut from the crystal at rev-vdW-DF2's lattice (a = 5.156, b = 3.364, c = 5.600 Å), and is 8.2 Å thick, with its lowest 57% of atoms held and Ni and Si outermost. In rev-vdW-DF2 it had the lowest surface energy, by only 1 to 3%, of 39 endings of 9 low-index faces that aren't polar, each in its smallest cell, at chemical potentials midway between those of the film's equilibria with its two neighbouring solids. In rev-vdW-DF2's tests of this slab with Cl, CO and an adatom, a finer k-mesh than the energies' moved an energy of adsorption by up to 0.01 eV (0.8%), a wider cell (where the site was the same) by 0.009 eV (0.7%), and more held layers by 0.03 eV (2.3%), where the percentages are of those energies' mean size.", "method": "Plane-wave PAW DFT in our DFT code. rev-vdW-DF2 made the structures and vibrations, from starts that learned potentials proposed, and r²SCAN+rVV10, optB88-vdW and RPBE are single points on those structures. optB88-vdW is close kin to rev-vdW-DF2, so their agreement shows little. RPBE has no dispersion, so it binds large fragments too weakly, to the slab and to each other. A star marks what is adsorbed. Energies are electronic, with no zero-point energy unless they say so. PET-MAD ran with D3 dispersion. The slab is Ni42Si48, with its lowest 51 atoms held, in a cell of 1.16 nm² by 25 Å, with a dipole correction. Its k-mesh is 2×2 shifted for structures and 3×3 shifted for energies, which are extrapolated from a Gaussian smearing of 0.2 eV. Each energy had a search for lower electronic states. rev-vdW-DF2's also tested for a magnet, and the other methods have spin only where it found one. In a bond or a structure the slab's atoms are marked (s) and the layer's (l), and z is from the slab's highest atom under the layer alone. Atoms count as bonded within 1.22 times the sum of their covalent radii plus 0.1 Å, and hollows of different stacking aren't told apart. Wavenumbers are with the slab held still, so by the reduced mass the stretch of a bond to one of its atoms is too low, by up to about half where that atom is much the lighter. The layer is held still too, so the stretch of a heavy atom's bond to one of its light atoms can be several times too low. The layer's copies are spectators, and whatever the equation names is added to them. Every structure has that same count, which stay whole on the slab but are arranged anew, and its energy is taken against the layer alone, as its own search arranged it, which needn't be the lowest way. What is added can squeeze the spectators into the rest of a small cell, which can cost more than on a wide face at this coverage. Only a metal atom that is added, bare or in a complex, may bond to spectators, and not if one of its ligands is their like. Any other bond to one counts as another species, and so as another step. Whether such a layer would form, or last at a process's temperature, isn't tested here.", "the_layer_alone_in_rev-vdW-DF2": {"copies_by_their_bonds": {"N to 1 Si": 4}}, "known_errors": ["Against 9 binding energies of H, O and small molecules on Ru, Rh and Ir, derived from measurements, the mean absolute error was 0.33 eV (29% of the mean size) in rev-vdW-DF2, 0.49 (43%) in r²SCAN+rVV10, 0.33 (29%) in optB88-vdW and 0.29 (25%) in RPBE. In rev-vdW-DF2, all of them were too strong. RPBE's error is mostly that of NH₃ and two alkanes, which it binds too weakly or not at all. In rev-vdW-DF2, 7 differences between them of over 0.2 eV (0.61 on average) were 25% off, and 100% had the right sign. So rev-vdW-DF2 missed our pass mark (0.2 eV and 25%, with differences under 50% off and 85% right in sign). Trends between faces are barely tested. No measured case had a halogen, a precursor or a large ligand, or was on Mo or a compound.", "In all 26 whole reactions that were checked against tabulated enthalpies (of metal halides, carbonyls and RuO₄), all four methods put the way from the gaseous precursor to the film too far uphill, by a mean 1.6 to 1.9 eV a molecule (47% to 57% of the mean size). Their spread doesn't show this error, and how it's shared among the steps is unknown.", "That check is of clean faces. Among spectators only two values were checked, water's binding among O on Ru and CO's barrier to burning among O on Rh (with 0.44 of a layer, against the measured 0.5), and the mean absolute error was 0.18 eV (20% of the mean size) in rev-vdW-DF2, 0.33 (37%) in r²SCAN+rVV10, 0.18 (21%) in optB88-vdW and 0.27 (30%) in RPBE. These are too few for a pass.", "A lower arrangement may exist. A fragment that is no step's reactant has seldom had such a start.", "Of 161 random states and tops on covered faces, a search twice as long from another seed found one lower by over 0.1 eV for 29 (18%), by 1.12 eV at most, and only a higher one for 25. It found one for 1 of the 2 that had none.", "In 14 random cases with no spin in the narrower cells, VASP's r²SCAN+rVV10 gave the saddles' heights over their two ends within 0.008 eV of this program's on average (1.0% of their mean size), and 0.04 eV at worst."], "search": "The learned potential PET-MAD relaxed 62 starts, and then 32 changes to the lowest. Another learned potential relaxed the lowest again. DFT relaxed 5 of the proposed structures.", "reaction": "Ni(solid) + HCl(g) → NiCl* + 0.5 H2(g)", "its_energy_eV": {"covered": {"rev-vdW-DF2": -1.52, "r²SCAN+rVV10": -1.6, "optB88-vdW": -1.63, "RPBE": -1.05, "range": "0.58 eV, 40% of their mean size (0.11 eV without RPBE)", "signs": "agree"}, "clean": {"rev-vdW-DF2": -1.9, "r²SCAN+rVV10": -2.05, "optB88-vdW": -1.91, "RPBE": -1.61}}, "rise_from_the_clean_face_eV": {"rev-vdW-DF2": 0.38, "r²SCAN+rVV10": 0.45, "optB88-vdW": 0.28, "RPBE": 0.57, "range": "0.29 eV, 69% of their mean size (0.17 eV without RPBE)", "signs": "agree"}, "in_rev-vdW-DF2": {"bonded": "Ni to 1 Ni and 3 Si", "bonded_on_the_clean_face": "Ni to 2 Ni and 3 Si; Cl to 1 Si", "bonds_to_the_slab_Å": {"Ni1–Si(s)": [2.22, 2.26, 2.32], "Ni1–Ni(s)": [2.66]}, "own_bonds_Å": {"Ni1–Cl2": 2.15}, "bader_charge_e": -0.77, "bader_charges_e": {"Ni1": -0.18, "Cl2": -0.58}, "work_function_eV": {"the_layer_alone": 3.69, "with_it": 4.3}, "wavenumbers_cm-1": "66 89 132 155 190 351", "to_the_nearest_spectators_Å": ["Cl2–H(l) 2.63", "Cl2–H(l) 2.69", "Ni1–H(l) 2.80"], "structure_Å": "Ni1 0.00 0.00 0.87; Cl2 0.36 0.12 2.98; Si(s) -1.21 -1.29 -0.63; Ni(s) -1.95 0.96 -0.67; Si(s) 0.14 1.84 -0.44; Si(s) 1.82 -0.37 -0.34; H(l) 0.10 -2.48 2.75; H(l) 2.84 1.16 3.18; H(l) -2.00 -1.46 2.19"}, "run_times": ["a search for a fragment's layers with the learned potential PET-MAD (162 atoms): 6,460 s on 16 vCPUs (AMD EPYC).", "anneals by molecular dynamics, and relaxations with a learned potential, and not DFT (126 atoms): 98 s on one shared H100.", "relaxations with a learned potential, and not DFT, 2 runs (126 to 128 atoms): 2 s each on one shared H100.", "rev-vdW-DF2 relaxation of a slab in our DFT code, 9 runs (126 to 128 atoms): 205 to 779 s each on 16 vCPUs (AMD EPYC, Intel Xeon).", "rev-vdW-DF2 single point on a slab in our DFT code, with a search for lower electronic states, 3 runs (126 to 128 atoms): 36 to 377 s each on 16 vCPUs (AMD EPYC, Intel Xeon).", "a search for a fragment's poses with the learned potential PET-MAD (92 atoms): 144 s on 16 vCPUs (AMD EPYC).", "a search for a fragment's poses among spectators with the learned potential PET-MAD (128 atoms): 568 s on 16 vCPUs (AMD EPYC).", "r²SCAN+rVV10 single point on a slab in our DFT code, with a search for lower electronic states, 2 runs (126 to 128 atoms): 195 to 253 s each on 16 vCPUs (AMD EPYC).", "optB88-vdW single point on a slab in our DFT code, with a search for lower electronic states, 2 runs (126 to 128 atoms): 72 to 83 s each on 16 vCPUs (AMD EPYC, Intel Xeon).", "RPBE single point on a slab in our DFT code, with a search for lower electronic states, 2 runs (126 to 128 atoms): 45 to 62 s each on 16 vCPUs (AMD EPYC, Intel Xeon).", "rev-vdW-DF2 force constants of an adsorbate by finite differences in our DFT code (128 atoms): 301 s on 16 vCPUs (Intel Xeon)."]}